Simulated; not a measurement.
{"formula": "Cd2GeCl6", "space_group": "P-31m", "property": "effective masses", "method": {"name": "r²SCAN+rVV10 without spin–orbit coupling or phonons, as the bare bands' conductivity masses, averaged over each edge's carriers at 300 K", "program": "The DFT code and BoltzTraP2 26.3.1", "known_error": "In our tests against HSE06 with spin–orbit coupling, r²SCAN's mean masses were 8% off for the electrons of 12 semiconductors and 13% off for the holes of nine, which were mostly too light."}, "notes": ["A carrier's mass is the harmonic mean over directions.", "The distance to the next band is the least at one k-point, among the states within 0.1 eV of the edge.", "The remaining notes are on the crystal's structure and ground state.", "The gap of a halide in r²SCAN+rVV10 is typically 25 to 35% too narrow, by our tests."], "values": {"electron_mass_mₑ": 0.6, "electron_masses_by_direction_mₑ": {"in the ab plane": 0.57, "along c": 0.67}, "electron_density_of_states_mass_mₑ": 0.59, "effective_density_of_conduction_states_at_300_K_per_cm3": 1.1e+19, "conduction_bottom_at": "Γ", "distance_to_the_next_conduction_band_eV": 0.44, "hole_mass_mₑ": 1.4, "hole_masses_by_direction_mₑ": {"in the ab plane": 1.7, "along c": 1.1}, "hole_density_of_states_mass_mₑ": 1.4, "effective_density_of_valence_states_at_300_K_per_cm3": 4e+19, "valence_top_at": "A", "distance_to_the_next_valence_band_eV": 1.29}, "structure": {"cell": {"a": 6.668, "c": 5.838}, "sites": [["Cd", "2c", "1/3", "2/3", 0], ["Ge", "1a", 0, 0, 0], ["Cl", "6k", 0.338, 0, 0.248]], "relaxed_in": "r²SCAN+rVV10", "starting_structure": "a calculated one from the Alexandria database"}, "ground_state": {"method": "r²SCAN+rVV10", "program": "dft", "energy_above_hull_meV_per_atom": 36, "magnetic_order": "none"}, "run_times": {"this_property": ["r²SCAN+rVV10 single point with band energies, 2 runs (9 atoms, 4×4×4 k-mesh): 11 s (bands at 37 k-points) and 21 s (bands at 63 k-points) on 4 vCPUs (Intel Xeon).", "r²SCAN+rVV10 single point with band energies, 3 runs (9 atoms, 4×4×4 k-mesh): from 7 s to 19 s (both of those: bands at 320 k-points) on 16 vCPUs, summing to 39 s.", "BoltzTraP2, band interpolation and Boltzmann transport (9 atoms, 2 bands, 217 irreducible k-points): 4 s on 4 vCPUs (AMD EPYC).", "Together these used 13 vCPU-minutes."]}}